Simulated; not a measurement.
{"formula": "Y2CuGe2O8", "space_group": "Cm", "property": "electric field gradients and quadrupole couplings", "method": {"name": "r²SCAN+U (U = 3 eV on Cu)", "program": "dft", "known_error": "In our tests on 74 crystals, none a known magnet or with a U, 83 quadrupole couplings lay typically 10% from the measured ones, but small ones can be far off, and in four salts with nearly degenerate d orbitals Fe's Mössbauer splittings were mostly 1.6 to 3 times too large."}, "notes": ["The gradients are for atoms at rest. Vzz is the tensor's principal value of largest size. A coupling is the size of eQVzz/h, for the isotope's tabulated quadrupole moment Q (Stone, IAEA, INDC(NDS)-0833, 2021). A site's number counts its element's sites in the structure's order.", "The gradients are those of the magnetic state, whose order, uneven filling of the orbitals or slight distortion can give a site a gradient or an asymmetry that the structure's symmetry forbids. Where it makes a site's atoms differ, the largest is given. An NQR line leaves out the hyperfine field of that order, which would split it.", "The remaining notes are on the crystal's structure and ground state.", "In our tests on ten oxides and oxychlorides of divalent Cu, the gap in r²SCAN with a U missed measured ones by 0.4 eV on average, and was from 1.0 too narrow to 0.4 too wide.", "r²SCAN+U can choose the wrong magnetic order, or give one to a crystal that really has none."], "caution": "Some of these results are doubtful; see the notes after them.", "structure": {"cell": {"a": 9.49, "b": 15.013, "c": 5.099, "beta": 121.7}, "sites": [["Y", "4b", 0, 0.1191, 0], ["Y", "4b", 0.0027, 0.38, 0.4882], ["Cu", "4b", 0.2081, 0.2927, 0.1859], ["Ge", "2a", 0.245, 0, 0.7842], ["Ge", "2a", 0.741, 0, 0.1908], ["Ge", "4b", 0.2577, 0.2107, 0.7315], ["O", "2a", 0.0711, 0, 0.8215], ["O", "2a", 0.4154, 0, 0.1631], ["O", "2a", 0.5756, 0, 0.8015], ["O", "2a", 0.9169, 0, 0.1559], ["O", "4b", 0.0846, 0.2412, 0.3626], ["O", "4b", 0.2345, 0.4061, 0.3938], ["O", "4b", 0.2442, 0.0925, 0.5645], ["O", "4b", 0.2484, 0.1694, 0.0526], ["O", "4b", 0.2549, 0.328, 0.8852], ["O", "4b", 0.4413, 0.2339, 0.7371]], "relaxed_in": "r²SCAN+U (U = 3 eV on Cu)", "starting_structure": "a guess, made by putting other elements into another crystal's structure, and relaxing or resizing it with learned potentials"}, "values": {"sites": {"Y1": {"Vzz_1e21_V_per_m2": 13.8, "asymmetry": 0.33}, "Y2": {"Vzz_1e21_V_per_m2": 9.89, "asymmetry": 0.52}, "Cu": {"Vzz_1e21_V_per_m2": -14.1, "asymmetry": 0.24, "Vzz_axis": "at 82° to its shortest bond (to O)", "isotope": "63Cu", "quadrupole_coupling_size_MHz": 75.2, "highest_NQR_line_MHz": 37.9}, "Ge1": {"Vzz_1e21_V_per_m2": 3.92, "asymmetry": 0.44, "isotope": "73Ge", "quadrupole_coupling_size_MHz": 18.6, "highest_NQR_line_MHz": 3.05}, "Ge2": {"Vzz_1e21_V_per_m2": -2.7, "asymmetry": 0.84, "isotope": "73Ge", "quadrupole_coupling_size_MHz": 12.8, "highest_NQR_line_MHz": 2.0}, "Ge3": {"Vzz_1e21_V_per_m2": 7.2, "asymmetry": 0.46, "isotope": "73Ge", "quadrupole_coupling_size_MHz": 34.1, "highest_NQR_line_MHz": 5.59}, "O1": {"Vzz_1e21_V_per_m2": 8.85, "asymmetry": 0.28, "isotope": "17O", "quadrupole_coupling_size_MHz": 5.48, "highest_NQR_line_MHz": 1.62}, "O2": {"Vzz_1e21_V_per_m2": 9.31, "asymmetry": 0.31, "isotope": "17O", "quadrupole_coupling_size_MHz": 5.76, "highest_NQR_line_MHz": 1.7}, "O3": {"Vzz_1e21_V_per_m2": 8.38, "asymmetry": 0.38, "isotope": "17O", "quadrupole_coupling_size_MHz": 5.19, "highest_NQR_line_MHz": 1.52}, "O4": {"Vzz_1e21_V_per_m2": 8.68, "asymmetry": 0.32, "isotope": "17O", "quadrupole_coupling_size_MHz": 5.38, "highest_NQR_line_MHz": 1.58}, "O5": {"Vzz_1e21_V_per_m2": -5.83, "asymmetry": 0.98, "isotope": "17O", "quadrupole_coupling_size_MHz": 3.61, "highest_NQR_line_MHz": 0.958}, "O6": {"Vzz_1e21_V_per_m2": 7.5, "asymmetry": 0.69, "isotope": "17O", "quadrupole_coupling_size_MHz": 4.64, "highest_NQR_line_MHz": 1.29}, "O7": {"Vzz_1e21_V_per_m2": 7.76, "asymmetry": 0.84, "isotope": "17O", "quadrupole_coupling_size_MHz": 4.81, "highest_NQR_line_MHz": 1.31}, "O8": {"Vzz_1e21_V_per_m2": 7.41, "asymmetry": 0.27, "isotope": "17O", "quadrupole_coupling_size_MHz": 4.59, "highest_NQR_line_MHz": 1.36}, "O9": {"Vzz_1e21_V_per_m2": 4.32, "asymmetry": 0.99, "isotope": "17O", "quadrupole_coupling_size_MHz": 2.67, "highest_NQR_line_MHz": 0.709}, "O10": {"Vzz_1e21_V_per_m2": 7.4, "asymmetry": 0.12, "isotope": "17O", "quadrupole_coupling_size_MHz": 4.58, "highest_NQR_line_MHz": 1.37}}}, "ground_state": {"method": "r²SCAN+U", "program": "dft", "energy_above_hull_meV_per_atom": 3, "magnetic_order": "antiferromagnetic"}, "notes_on_the_results": {"notes": ["By Löwdin's projections, Cu's d orbitals hold 9.30 electrons, and dxy + dx²−y² − (dxz + dyz)/2 − dz² is −0.62, with z along the axis of Vzz. These counts move charge from anions to cations, so they compare only between sites with like neighbours, and to about 0.03 electron. A positive imbalance makes Vzz more positive, but uneven p orbitals, which aren't counted, often outweigh it.", "Where the asymmetry is near 1, Vzz's sign and axis say little.", "The remaining notes are on the crystal's structure and ground state.", "The electrons with a U may settle in several states, and this is the lowest that a search found in this cell."]}, "run_times": {"this_property": ["r²SCAN+U single point with electric field gradients (52 atoms, 64 k-points, spin-polarised): 97 s on 16 vCPUs (AMD EPYC).", "r²SCAN+U single point (52 atoms, 64 k-points, spin-polarised): 1.9 min on 16 vCPUs (AMD EPYC).", "Together these used 56 vCPU-minutes."]}}